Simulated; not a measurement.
{"formula": "BaCuScSe3", "space_group": "P2_1/m", "property": "relaxed structure and formation energy", "method": {"name": "r²SCAN+rVV10", "program": "dft"}, "notes": ["A learned potential took the relaxation's first steps, and DFT finished it. No distortion of lower symmetry was looked for, except any that an order of spins or orbitals brings, so the crystal may be unstable against one.", "The hull is built from a list of measured and predicted phases of these elements, in the same method. Most of those were relaxed by a learned potential and then loosely by DFT, which in a few left the potential's cell as it was.", "In our tests the cohesive energies of 22 transition metals missed by 0.4 eV per atom on average, and a compound carries its elements' errors in proportion.", "A label such as Se1 counts that element's sites, in the structure's order.", "The formation energy is relative to bcc Ba, fcc Cu, hcp Sc (ferromagnetic in r²SCAN+rVV10, unlike the real metal; the moments lower that metal by about 40 meV per Sc atom) and trigonal Se.", "r²SCAN+rVV10 puts Cu's and Ag's filled d levels too high, so such a compound's gap is typically 0.6 to 1.1 eV too narrow, and can close."], "caution": "Some of these results are doubtful; see the notes after them.", "structure": {"cell": {"a": 8.451, "b": 4.032, "c": 9.115, "beta": 107.44}, "sites": [["Ba", "2e", 0.2074, 0.25, 0.2523], ["Cu", "2e", 0.0791, 0.25, 0.5897], ["Sc", "2e", 0.6779, 0.25, 0.155], ["Se", "2e", 0.1117, 0.25, 0.8658], ["Se", "2e", 0.5411, 0.25, 0.8435], ["Se", "2e", 0.7726, 0.25, 0.4621]], "relaxed_in": "r²SCAN+rVV10", "before_relaxation": {"source": "a calculated one from the Open Quantum Materials Database", "space_group": "P2_1/m", "cell": {"a": 8.443, "b": 4.07, "c": 9.32, "beta": 107.9}, "sites": [["Ba", "2e", 0.2109, 0.25, 0.2572], ["Cu", "2e", 0.081, 0.25, 0.5919], ["Sc", "2e", 0.6788, 0.25, 0.1557], ["Se", "2e", 0.1094, 0.25, 0.8638], ["Se", "2e", 0.5439, 0.25, 0.8487], ["Se", "2e", 0.7683, 0.25, 0.4593]]}}, "values": {"formation_energy_eV_per_atom": -1.723, "energy_above_hull_meV_per_atom": 27, "cohesive_energy_eV_per_atom": 4.84, "band_gap_eV": 0.57, "gap_is_direct": false, "least_direct_gap_eV": 0.61, "density_g_per_cm3": 5.41, "volume_Å3_per_atom": 24.69, "magnetic_order": "none", "dimensions_of_bonding": 3, "is_polar": false, "nearest_neighbours_Å": {"Cu–Se": 2.45, "Sc–Se": 2.67, "Ba–Se": 3.23}, "neighbours": {"Ba": "7 Se at 3.23 to 3.37 Å", "Cu": "4 Se (1 at 2.45, 2 at 2.49 and 1 at 2.50 Å), 2 Cu at 2.69 Å and 2 Sc at 3.29 Å [CuSe₄ tetrahedron, angles 105 to 115°]", "Sc": "6 Se (1 at 2.67, 3 at 2.73 and 2 at 2.74 Å) and 2 Cu at 3.29 Å [ScSe₆ octahedron, angles 85 to 95°]", "Se1": "1 Cu at 2.45 Å, 2 Sc at 2.73 Å and 3 Ba (2 at 3.28 and 1 at 3.37 Å)", "Se2": "3 Sc (1 at 2.73 and 2 at 2.74 Å) and 2 Ba at 3.23 Å", "Se3": "3 Cu (2 at 2.49 and 1 at 2.50 Å), 1 Sc at 2.67 Å and 2 Ba at 3.26 Å"}, "shortest_distances_of_other_pairs_Å": {"Ba–Cu": 3.55}, "lowest_mixture_of_other_formulas": [{"formula": "BaSc2Se4", "space_group": "Pnma", "share_of_atoms": 0.583, "formation_energy_eV_per_atom": -2.143, "structure_is_by_analogy": true}, {"formula": "BaCu2Se2", "space_group": "Pnma", "share_of_atoms": 0.417, "formation_energy_eV_per_atom": -1.062, "structure_is_from": "the Materials Project"}], "energy_above_that_mixture_meV_per_atom": -30}, "notes_on_the_results": {"notes": ["With a gap as narrow as this crystal's, r²SCAN+rVV10 can put the wrong valley lowest, as it does in Ge.", "Through its 7 Se, Ba shares faces with 2 Ba, edges with 2 Ba, 3 Cu and 4 Sc, and corners with 3 Cu and 6 Sc. Through its 4 Se, Cu shares edges with 3 Ba, 2 Cu and 2 Sc, and corners with 3 Ba, 2 Cu (Cu–Se–Cu 108°) and 1 Sc. Through its 6 Se, Sc shares edges with 4 Ba, 2 Cu and 4 Sc, and corners with 6 Ba and 1 Cu.", "The crystal lies 27 meV per atom above another structure of this formula, one from OQMD in space group Cmcm. That structure has a formation energy of −1.750 eV per atom and 23.7 Å³ per atom, and is listed with 12 atoms in its primitive cell. On its own mesh of k-points, that structure's gap is 0.8 eV in r²SCAN+rVV10 (a full calculation, which looks between those k-points, may find it up to 1 eV narrower, or closed).", "No moments survive from a start with parallel spins.", "The band gap is indirect, from Γ to the zone-boundary point k = (0, 0, 0.5). The least direct gap lies at Γ. Here k is in the reciprocal axes of the conventional cell."], "on_the_method": {"known_error": "On compounds with a large volume per atom in our tests, it missed measured formation enthalpies by 0.06 eV per atom and volumes by 1.7% on average. Its competing phases and elements may have used any of our builds. Put on one zero, their energies agreed within 0.13 meV per atom in nine of ten, but about one magnetic run in fifty ended in another state."}}, "run_times": {"relaxation_and_ground_state": ["The learned potential PET-MAD, first guess at the structure, which DFT may not use (12 atoms): 10 s on 4 vCPUs (AMD EPYC).", "r²SCAN+rVV10 single point (12 atoms, 36 k-points, spin-polarised): 20 s on 4 vCPUs (AMD EPYC).", "r²SCAN+rVV10 single point, 2 runs (12 atoms): 11 s (144 k-points) and 12 s (192 k-points) on 16 vCPUs (AMD EPYC).", "r²SCAN+rVV10 relaxation (12 atoms, 72 k-points, 5 steps): 21 s on 16 vCPUs (AMD EPYC).", "r²SCAN+rVV10 single point with band energies, 2 runs (12 atoms, 72 k-points): 9 s (bands at 32 k-points) and 14 s (bands at 138 k-points) on 16 vCPUs (AMD EPYC).", "r²SCAN+rVV10 single point with band energies (12 atoms, 72 k-points, bands at 10 k-points): 18 s on 4 vCPUs (AMD EPYC).", "Together these used 21 vCPU-minutes."]}}